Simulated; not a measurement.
{"formula": "Sb2Te3", "space_group": "R-3m", "property": "refractive index and optical absorption", "method": {"name": "r²SCAN+rVV10 by independent particles, moved to HSE06's gap, without excitons, local fields, phonons or spin–orbit coupling", "program": "dft", "known_error": "In our test on PbTe, whose gap spin–orbit coupling nearly closes, this method falsely made it a solar cell of 28% efficiency."}, "notes": ["Local fields would lower the index and the absorption most for light polarised perpendicular to its layers. In our tests on four layered semiconductors, that index less the one within the layers was 0.2 to 0.6 too high, so a large birefringence may be half the real one, and a small one many times too small or of the wrong sign. If p, d or f levels of Sb and Te form a band edge, spin–orbit coupling mixes them, which can brighten a weak or forbidden transition, though not one that parity forbids.", "The remaining notes are on the crystal's structure and ground state.", "The ground state's two gaps alone don't show whether spin–orbit coupling has inverted the bands.", "Without spin–orbit coupling, a narrow gap in r²SCAN+rVV10 of a compound of Sb, Te, Hg or Tl can be too wide as well as too narrow.", "With spin–orbit coupling a gap in r²SCAN+rVV10 is usually too narrow, unless the bands are inverted, so it needn't be nearer the real one than the gap without."], "caution": "Some of these results are doubtful; see the notes after them.", "values": {"refractive_index_at_long_wavelengths": 6.2, "electronic_permittivity": 38.4, "refractive_index_at_589_nm": 5.54, "refractive_index_at_589_nm_by_polarisation": {"across c": 4.75, "along c": 6.9}, "birefringence_at_long_wavelengths": 0.581, "birefringence_at_589_nm": 2.151, "abbe_number": null, "onset_of_direct_absorption_at_1_per_μm_eV": 0.59, "onset_above_band_gap_eV": 0.16, "onset_of_direct_absorption_at_10_per_μm_eV": 0.91, "direct_absorption_at_589_nm_per_μm": 130, "efficiency_of_an_ideal_solar_cell_0.5_μm_thick_by_direct_absorption_percent": 10.8}, "measured": ["The measured electronic permittivity is 51, in the basal plane, at 300 K (quoted by Richter et al., Physica Status Solidi B, 1977).", "Measured: electronic permittivity 51 (in the basal plane, 300 K, infrared reflectance).", "Measured: electronic permittivity 32.5 (along c).", "Measured: refractive index 9 (trigonal)."], "structure": {"cell": {"a": 4.284, "c": 31}, "sites": [["Sb", "6c", 0, 0, 0.3971], ["Te", "3a", 0, 0, 0], ["Te", "6c", 0, 0, 0.2148]], "relaxed_in": "r²SCAN+rVV10", "starting_structure": "a measured one from the Crystallography Open Database"}, "ground_state": {"method": "r²SCAN+rVV10", "program": "dft", "energy_above_hull_meV_per_atom": 0, "magnetic_order": "none"}, "notes_on_the_results": {"notes": ["Spin–orbit coupling takes much of HSE06's gap, so this spectrum, which lacks it, may be far from the real one.", "Every transition is moved up by 0.14 eV, which makes the least direct gap 0.43 eV, as in HSE06. That is also its band gap.", "The transition across r²SCAN+rVV10's least direct gap, at Γ, is weak: its Kane energy 2|p|²/m is 0.62 eV, as a mean over polarisations (0.00 across c and 1.8 along c). The first transition at that point whose mean Kane energy is 1 eV or more lies 0.11 eV higher.", "The polarisations' onsets lie close together: their spread, from where one reaches 1 per μm to where all do, is 0.05 eV.", "Up to 7 eV, the mean ε₂, smoothed, has a peak of 64 at 2.0 eV.", "Light of 589 nm lies above the direct gap, so the index there is the real part of a complex one, which we haven't tested and which can change fast with the wavelength. The mean index doesn't rise from 656 nm to 486, where it is 6.71 and 3.42, so it has no Abbe number.", "Sunlight (AM1.5G) offers 66.8 mA/cm² above the band gap of 0.43 eV, of which a film 500 nm thick on a mirror, with no reflection at its front, absorbs 63.7. With only the radiative loss of a perfect absorber with that gap, a film's efficiency would be 10.8%.", "Spin–orbit coupling, which is left out, leaves little or no band gap, and may move the onsets too. A solar cell's efficiency could be far from this one.", "The onsets share the error of HSE06's gap. In our tests on 27 semiconductors to which it gave under 1 eV, HSE06 missed the measured gap by 0.2 eV on average.", "The remaining notes are on the crystal's structure and ground state.", "Learned potentials relaxed some other structures of this formula and put them higher, and DFT didn't calculate them, so one may still be lower."]}, "run_times": {"this_property": ["HSE06 single point with band energies, 2 runs (5 atoms, 100 k-points): 2.2 min (bands at 3 k-points) and 2.8 min (bands at 7 k-points) on 16 vCPUs (Intel Xeon).", "r²SCAN+rVV10 single point with independent-particle optics, 2 runs (5 atoms, 242 k-points): 13 s (1 k-point for the optics, 8 empty bands) and 2.3 min (29 empty bands) on 4 vCPUs (Intel Xeon).", "Together these used 90 vCPU-minutes."]}}